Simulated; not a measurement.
{"what": "The least recoil energy that knocks HfBr off a surface, as in sputtering and in the ion step of plasma atomic layer etching", "surface": "hydroxylated monoclinic HfO₂(001), with 7.6 bridging OH per nm², then modified (OH replaced by Br: 4 in the cell, or 3.8 per nm²)", "kick": "It's given to the group HfBr, led by its Hf, with ligands that it shared with its neighbours, along the outward normal. All its atoms get the same velocity, whereas a real collision usually hits one. Of a recoil of the Hf alone, only 69% would be the motion of the group as a whole, so its threshold could be quite different.", "series": "Other records change the material, its ending, the modifier, its coverage, the kicked atoms or the angle.", "method": "Born–Oppenheimer molecular dynamics in plane-wave PAW DFT, with r²SCAN in VASP, a cutoff of 400 eV and no dipole correction. It has Γ alone, Gaussian smearing of 0.08 eV, whose free energy it follows, and the PAW files Br, H, Hf_pv and O.", "search": "The kicked atoms are given one common velocity, and the rest start still, at 0 K. Velocity Verlet moves them on VASP's forces, with no thermostat and a time step that keeps each move under about 0.1 Å. As bonds stretch, the electrons are solved again from spin-polarised starts, and a lower state is taken. A trial near the threshold then goes back to about where that state became the lower. The energy that it still gains is added to the outward motion of the kicked atoms and their ligands. A trial ends once the leading atom has turned back, or has come clear, with whatever it carries, by 2.5 Å more than the covalent radii's sum and at least 4 Å, or by 0.8 Å less once it's over the whole slab and pulled by under 0.2 eV/Å. One that does neither in 1.6 ps or 700 steps, or that nears the slab's next image, counts as not leaving. One that is clear counts as leaving if it has energy to spare. That is its kinetic energy along the normal, less the binding that remains and the numerical drift of the total energy, of which a hot molecule, or one with atoms that weren't kicked, is charged only its rise's share. The binding comes from the slab and the fragment calculated apart, each neutral and as it stands. Kicks are tried until one that takes it off and one that doesn't lie within 6%. That assumes that a stronger kick never does less, which can fail where the atom runs into others or can take them with it. Where that seemed likely, a weaker kick was tried too.", "limits": "This is one site and one direction, and counts only the first flight. What leaves is taken to be neutral, and the electrons stay in their lowest state that was found. Their total spin is free to change, which a real flight may be too quick for, and would then cost more. There are no vibrations, which would spread the threshold, and no spin–orbit coupling, which would lower it for a heavy open-shell atom. It isn't the ion energy at which sputtering begins, since an ion passes on only part of its energy, and that has to be turned outwards.", "check_against_measurements": "Three thresholds in r²SCAN were checked against electron-beam damage. A threshold's largest part is the energy to free an atom, which was checked by 24 elements' cohesive energies, without zero-point or spin–orbit terms. In r²SCAN those are a mean of 0.36 eV (6%) off, and the differences between elements 0.51 eV (25%), of which 94% have the right sign. The three thresholds meet the marks that were set beforehand, and those differences miss theirs, of 20%. Neither check has a surface of this sort, so it's unchecked.", "slab": "Hf₃₂Br₄H₁₂O₆₈, over 106 Å². The slab was cut from the bulk crystal, with 4 trilayers, of which the lowest is held. Water was split on it, at places that were sought with the learned potential PET-MAD and ranked in r²SCAN+rVV10. Its back has the same ending, which is held too. The modified layer is the lowest, in r²SCAN+rVV10 in our DFT code, of those that learned potentials proposed after 8,516 trial structures. A plasma leaves a layer that is less ordered, and often thicker. Its lattice is r²SCAN+rVV10's, from our DFT code. Its free atoms were relaxed in r²SCAN in VASP, to a largest force of 0.04 eV/Å.", "threshold_in_r²SCAN": {"eV": 11.6, "between_eV": [11.29, 11.91], "found": "as the middle of those two kicks, to within 2.7%", "the_Hf_leaves_just_above_it_as": "HfBrO(OH)"}, "the_kicked_atoms": {"about": "In r²SCAN, before the kick. Bonds are judged by distance, up to 1.25 times the covalent radii's sum, but none is counted between a compound's cations, and only one for an H on a non-metal. Bader's charges scatter by about 0.1 e between like atoms.", "kicked_mass_Da": 258.4, "depth_of_the_Hf_under_the_highest_atom_Å": 2.6, "bonds_to_the_rest_Å": {"Hf–O": [1.91, 2.03, 2.05, 2.09, 2.33], "Br–Hf": [2.71]}, "bonds_within_the_group_Å": {"Hf–Br": [2.76]}, "in_the_way": "Going straight, a kicked Hf would pass 1.76 Å from O 70. They're 2.09 Å apart at rest, and their covalent radii sum to 2.41. That atom is carried off too.", "Bader_charges_e": {"the_kicked_Hf": 2.56, "the_whole_group": 1.91, "mean_of_the_atoms_that_hold_it": {"Hf": 2.53, "O": -1.31}}, "the_slab's_gap_on_these_k_points_eV": 4.1}, "frozen_removal_energy": {"about": "The energy to take the kicked atoms far away with every atom frozen, theirs and the slab's, as single points on the r²SCAN structure. The slab and the free atoms are each neutral, and each the lowest that a few starting spins led to. The other methods start from r²SCAN's electronic states, and only rVV10 has long-range dispersion. Nothing relaxes, so it's more than a desorption energy.", "eV": {"r²SCAN": 21.16, "r²SCAN+rVV10": 21.66, "PBEsol": 21.05, "RPBE": 18.53, "HSE06": 21.11}, "the_methods": "agree that it costs energy", "spread_eV": 3.13, "spread_%_of_r²SCAN's": 14.8, "moments_in_r²SCAN_μB": {"free HfBr": 1, "the slab that is left": 3.0}}, "trials_in_r²SCAN": [{"kick_eV": 11.29, "outcome": "the Hf turned back", "after_fs": 959, "steps_calculated": 640, "highest_rise_of_the_group's_centre_Å": 5.14, "drift_of_the_total_energy_%_of_the_kick": 13.4}, {"kick_eV": 11.91, "outcome": "HfBrO(OH) leaves", "after_fs": 623, "steps_calculated": 515, "highest_rise_of_the_group's_centre_Å": 6.14, "binding_that_remains_eV": 0.15, "spare_eV": 0.03, "drift_of_the_total_energy_%_of_the_kick": 14.0}, {"kick_eV": 12.56, "outcome": "HfBrO(OH) leaves", "after_fs": 548, "steps_calculated": 462, "highest_rise_of_the_group's_centre_Å": 6.24, "binding_that_remains_eV": 0.19, "spare_eV": 0.19, "drift_of_the_total_energy_%_of_the_kick": 12.0}, {"kick_eV": 17.96, "outcome": "HfBrO(OH) leaves", "after_fs": 279, "steps_calculated": 186, "highest_rise_of_the_group's_centre_Å": 6.56, "kinetic_energy_along_the_normal_eV": 6.08, "binding_that_remains_eV": 0.06, "spare_eV": 5.8, "drift_of_the_total_energy_%_of_the_kick": 3.0}, {"kick_eV": 29.93, "outcome": "HfBrO(OH) leaves", "after_fs": 156, "steps_calculated": 104, "highest_rise_of_the_group's_centre_Å": 5.83, "kinetic_energy_along_the_normal_eV": 17.49, "binding_that_remains_eV": 0.13, "spare_eV": 17.09, "drift_of_the_total_energy_%_of_the_kick": 1.4}], "the_slowest_flight_that_left": {"about": "In r²SCAN, after the kick of 11.91 eV. The rise, the kinetic energy and the pull are along the normal, for the centre of mass of the kicked atoms with any ligands that hung on them, less any that have broken away. Their moment is that within the PAW spheres, which hold only part of it.", "columns": ["fs", "rise_Å", "kinetic_energy_eV", "the_cell's_potential_energy_eV", "pull_back_eV_per_Å", "moment_μB"], "rows": [[17.8, 0.51, 9.95, 1.61, 5.77, 0.0], [37.3, 1.0, 7.16, 3.9, 5.35, 0.0], [61.3, 1.51, 4.74, 5.89, 4.38, 0.0], [91.3, 2.0, 2.91, 7.62, 2.82, 0.0], [130.3, 2.5, 1.62, 8.58, 2.1, 0.0], [187.3, 3.01, 0.8, 8.31, 0.85, 0.0], [253.3, 3.5, 0.91, 8.51, -0.44, 0.0], [313.3, 4.01, 0.94, 8.26, 0.54, 0.0], [368.52, 4.51, 1.24, 8.2, -1.77, 0.0], [424.74, 5.0, 0.8, 9.0, 2.08, 0.0], [499.67, 5.5, 0.44, 8.59, 1.87, 0.0], [595.02, 6.0, 0.41, 9.18, -1.85, 0.0]], "hardest_pull_eV_per_Å": 5.84, "at_a_rise_of_Å": 0.59, "as_HfBrO(OH)_comes_clear": {"angle_from_the_normal_deg": 50, "kinetic_energy_of_its_sideways_motion_eV": 0.58, "kinetic_energy_of_its_rotation_and_vibration_eV": 0.56, "kinetic_energy_of_the_slab_eV": 3.32, "largest_move_of_an_atom_of_the_slab_Å": 3.66}}, "tests_of_the_method": {"The frozen removal energy in r²SCAN on a shifted 2×2 mesh": {"eV": 21.21, "difference_eV": 0.05, "difference_%": 0.2}}, "structure": {"about": "In Å, with atoms counted from 0.", "cell": [[10.179, 0.0, 0.0], [0.0, 10.368, 0.0], [0.0, 0.0, 26.4]], "symbols": ["H", "H", "H", "H", "O", "O", "O", "O", "H", "H", "H", "H", "O", "O", "O", "O", "O", "O", "O", "O", "Hf", "Hf", "Hf", "Hf", "Hf", "Hf", "Hf", "Hf", "O", "O", "O", "O", "O", "O", "O", "O", "O", "O", "O", "O", "Hf", "Hf", "Hf", "Hf", "O", "O", "O", "O", "O", "O", "O", "O", "Hf", "Hf", "Hf", "Hf", "O", "O", "O", "O", "O", "O", "O", "O", "Hf", "Hf", "Hf", "Hf", "O", "O", "O", "O", "H", "Br", "O", "O", "O", "O", "Hf", "Hf", "Hf", "Hf", "O", "O", "O", "O", "O", "O", "O", "O", "Hf", "Hf", "Hf", "Hf", "O", "O", "O", "O", "O", "O", "O", "O", "Hf", "Hf", "Hf", "Hf", "O", "O", "O", "O", "H", "Br", "H", "Br", "Br", "H"], "positions": [[8.379, 7.145, 2.0], [3.289, 7.146, 2.0], [3.292, 1.962, 2.0], [8.381, 1.962, 2.001], [8.919, 6.507, 2.472], [3.829, 6.508, 2.472], [8.92, 1.324, 2.473], [3.831, 1.323, 2.473], [0.564, 5.377, 2.64], [0.565, 0.193, 2.641], [5.654, 0.192, 2.641], [5.653, 5.374, 2.643], [9.429, 9.07, 2.774], [4.34, 9.07, 2.774], [9.429, 3.885, 2.775], [4.339, 3.886, 2.775], [1.187, 5.975, 3.099], [6.277, 0.791, 3.099], [1.188, 0.791, 3.1], [6.276, 5.973, 3.1], [2.993, 4.966, 3.691], [8.083, 4.966, 3.691], [2.994, 10.15, 3.691], [8.083, 10.15, 3.691], [10.158, 7.59, 3.924], [5.069, 7.59, 3.924], [10.158, 2.406, 3.924], [5.069, 2.406, 3.925], [1.733, 8.621, 4.218], [6.823, 8.621, 4.218], [6.823, 3.437, 4.218], [1.733, 3.438, 4.218], [3.592, 6.409, 5.028], [8.681, 6.409, 5.028], [3.591, 1.225, 5.029], [8.681, 1.225, 5.029], [4.03, 9.073, 5.303], [9.115, 3.884, 5.328], [0.814, 6.834, 5.826], [5.902, 1.655, 5.826], [7.549, 7.964, 6.187], [7.536, 2.782, 6.203], [4.725, 5.395, 6.648], [4.704, 0.219, 6.645], [6.415, 4.278, 6.935], [1.303, 9.463, 6.917], [8.243, 6.514, 7.585], [8.211, 1.343, 7.618], [3.616, 9.038, 7.85], [8.705, 3.855, 7.945], [0.403, 6.084, 8.484], [5.444, 0.905, 8.498], [2.053, 10.138, 8.814], [2.09, 4.987, 8.853], [9.382, 7.558, 9.204], [9.311, 2.34, 9.278], [0.915, 8.646, 9.538], [5.937, 3.497, 9.543], [2.789, 6.462, 10.161], [2.697, 1.22, 10.252], [8.32, 9.099, 10.392], [8.25, 3.933, 10.63], [10.179, 6.861, 11.097], [10.15, 1.593, 11.096], [6.774, 7.994, 11.461], [6.589, 2.831, 11.368], [9.054, 0.007, 11.791], [4.045, 5.434, 11.903], [5.496, 4.144, 12.239], [7.357, 6.282, 12.604], [8.086, 8.911, 12.934], [10.709, -0.895, 12.091], [6.953, 6.159, 13.484], [4.685, 6.293, 14.391], [-1.06, 9.073, 5.303], [4.026, 3.884, 5.328], [-4.276, 6.834, 5.826], [0.813, 1.655, 5.826], [2.46, 7.964, 6.187], [2.446, 2.783, 6.203], [-0.365, 5.395, 6.648], [-0.386, 0.219, 6.645], [1.326, 4.278, 6.935], [-3.787, 9.463, 6.917], [3.153, 6.514, 7.585], [3.121, 1.343, 7.618], [-1.474, 9.038, 7.85], [3.615, 3.855, 7.945], [-4.686, 6.084, 8.485], [0.354, 0.905, 8.498], [-3.037, 10.138, 8.814], [-3.0, 4.987, 8.853], [4.293, 7.558, 9.204], [4.222, 2.34, 9.278], [-4.174, 8.647, 9.538], [0.848, 3.497, 9.543], [-2.301, 6.462, 10.161], [-2.392, 1.22, 10.252], [3.231, 9.099, 10.392], [3.16, 3.932, 10.63], [5.09, 6.862, 11.097], [5.061, 1.593, 11.096], [1.685, 7.994, 11.461], [1.499, 2.831, 11.368], [3.964, 0.007, 11.791], [-1.044, 5.434, 11.903], [0.406, 4.144, 12.239], [2.268, 6.282, 12.604], [2.996, 8.911, 12.934], [5.619, -0.894, 12.092], [1.863, 6.159, 13.483], [-0.405, 6.294, 14.391], [3.465, 8.335, 13.567], [2.82, 1.837, 13.519], [7.91, 1.837, 13.519], [8.555, 8.336, 13.567]], "held_atoms": [0, 1, 2, 3, 4, 5, 6, 7, 8, 9, 10, 11, 12, 13, 14, 15, 16, 17, 18, 19, 20, 21, 22, 23, 24, 25, 26, 27, 28, 29, 30, 31, 32, 33, 34, 35], "kicked_atoms": [66, 114], "direction_of_the_kick": [0, 0, 1], "moves_of_over_0.2_Å_by_the_end_of_the_trial_at_11.91_eV": {"Hf 54": [0.06, 0.15, 0.14], "O 56": [0.02, 0.11, 0.26], "O 61": [0.11, 0.05, -0.19], "Hf 65": [0.13, 0.12, -0.27], "Hf 66": [2.3, -0.7, 6.25], "O 68": [0.25, 0.36, -0.46], "O 69": [0.19, 0.44, 0.31], "O 70": [1.98, 1.98, 5.95], "O 71": [0.19, -0.38, 4.39], "Br 73": [-0.25, -1.18, 0.04], "O 97": [-0.15, 0.24, -0.23], "Hf 102": [0.16, -0.16, -0.03], "Hf 105": [-0.18, -0.09, -0.05], "O 106": [0.09, 0.29, -0.15], "O 107": [0.28, 0.43, 0.35], "O 108": [-0.73, 0.55, -0.25], "O 109": [-0.03, 0.03, 0.31], "H 110": [0.85, 0.54, 0.42], "Br 111": [-1.84, -3.02, -0.93], "H 112": [-1.5, 1.35, -0.07], "Br 114": [4.57, -4.4, 5.87], "H 115": [0.59, 2.79, 5.46]}}, "run_times": ["r²SCAN relaxation in VASP (116 atoms): 677 s on 32 vCPUs (AMD EPYC).", "single point in VASP (r²SCAN), 8 runs (111 to 116 atoms): 92 to 1,413 s each on 32 vCPUs (AMD EPYC, Intel Xeon).", "single points of a free atom or molecule in VASP, in several spin states (r²SCAN), 5 runs (2 to 5 atoms): 133 to 343 s each on 16 vCPUs (AMD EPYC, Intel Xeon).", "a leg of a r²SCAN trajectory in VASP, 20 runs (116 atoms): 410 to 4,883 s each on 32 vCPUs (AMD EPYC, Intel Xeon).", "single points in VASP (r²SCAN, r²SCAN+rVV10, PBEsol, RPBE), 2 runs (114 to 116 atoms): 192 to 472 s each on 32 vCPUs (AMD EPYC).", "single points of a free atom or molecule in VASP, in several spin states (r²SCAN, r²SCAN+rVV10, PBEsol, RPBE) (2 atoms): 189 s on 16 vCPUs (AMD EPYC).", "r²SCAN single point in VASP, with Bader's charges by critic2 (116 atoms): 113 s on 32 vCPUs (Intel Xeon).", "single points in VASP (r²SCAN, HSE06), 2 runs (114 to 116 atoms): 728 to 1,998 s each on 32 vCPUs (AMD EPYC).", "single points of a free atom or molecule in VASP, in several spin states (r²SCAN, HSE06) (2 atoms): 240 s on 16 vCPUs (Intel Xeon)."]}